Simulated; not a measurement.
{"formula": "Mg2C3", "space_group": "Pnnm", "property": "lattice thermal conductivity", "of": {"temperature_K": 600}, "method": {"name": "the phonons' Boltzmann equation with three-phonon, four-phonon and isotope scattering, and wave-like tunnelling between branches, on forces from r²SCAN", "program": "The DFT code, phono3py 4.13 and FourPhonon 1.3, with our own scripts for the force constants", "known_error": "In our test of r²SCAN near 300 K on 44 crystals that are bonded in three dimensions, it lay typically 13% above single crystals' measured values and 50% above polycrystals', and one in ten was off by a factor of 2."}, "notes": ["The conductivity is a mean over directions, for the perfect lattice as it is at 0 K, whether or not that survives to this temperature.", "The force constants were fitted to the forces in 128 randomly displaced supercells, with Born charges found by perturbation theory with r²SCAN.", "The strongest bonds set the cubic forces' share, which says little of a loosely held atom.", "The carriers' medians are weighted by the heat that each mode carries, and that of the free path needn't be the product of the other two. These medians follow whichever modes still carry the heat, so more scattering can raise them.", "Branches are counted from the lowest at each wavevector.", "The phonons' mesh has 1,053 wavevectors, and a listed mode's share of the heat is that of all its equivalent wavevectors together. The modes nearest Γ also stand for the longer waves that the mesh misses, so their shares, and those of the lowest frequencies, depend on the mesh.", "Tunnelling between branches is in the conductivity, and is left out of the shares of the heat and of the medians. Tunnelling isn't calculated again for any figure in grains, with one isotope or without four-phonon scattering.", "The grains' walls are taken to scatter every phonon.", "Wavevectors q are in the reciprocal axes of the conventional cell.", "The remaining notes are on the crystal's structure and ground state.", "The gap in r²SCAN is typically 20 to 30% too narrow, by our tests."], "values": {"conductivity_W_per_m_K": 13, "conductivity_by_axis_W_per_m_K": {"a": 15, "b": 11, "c": 13}, "isotopically_pure_conductivity_W_per_m_K": 13, "conductivity_in_100_nm_grains_W_per_m_K": 9.5, "lattice_thermal_diffusivity_mm2_per_s": 4.6, "isochoric_heat_capacity_MJ_per_m3_K": 2.83, "heat_carriers": {"median_free_path_nm": 25, "median_speed_km_per_s": 4.3, "median_lifetime_ps": 5.2, "percent_of_heat_capacity_that_carries_half_the_heat": 1.9}, "frequency_below_which_heat_is_carried_cm-1": {"50%": 116, "90%": 279}, "percent_of_heat_by_frequency_cm-1": {"0 to 50": 12, "50 to 100": 29, "100 to 150": 25, "150 to 200": 13, "200 to 250": 8, "250 to 300": 6, "300 to 350": 5, "over 350": 3}, "percent_of_heat_by_branch": {"1": 27, "2": 22, "3": 21, "4": 8, "5": 3, "6": 2, "7 to 30": 16}, "modes_that_carry_the_most_heat": [{"branch": 3, "at": "q = (0, 0, 1/13)", "equivalent_wavevectors": 2, "frequency_cm-1": 54, "speed_km_per_s": 7.7, "lifetime_ps": 39, "percent_of_heat": 2.3}, {"branch": 1, "at": "q = (0, 1/9, 1/13)", "equivalent_wavevectors": 4, "frequency_cm-1": 39, "speed_km_per_s": 4.3, "lifetime_ps": 60, "percent_of_heat": 1.8}, {"branch": 3, "at": "q = (0, 1/9, 1/13)", "equivalent_wavevectors": 4, "frequency_cm-1": 67, "speed_km_per_s": 7.5, "lifetime_ps": 20, "percent_of_heat": 1.7}, {"branch": 2, "at": "q = (1/9, 1/9, 1/13)", "equivalent_wavevectors": 8, "frequency_cm-1": 57, "speed_km_per_s": 5.1, "lifetime_ps": 20, "percent_of_heat": 1.6}, {"branch": 3, "at": "q = (1/9, 1/9, 1/13)", "equivalent_wavevectors": 8, "frequency_cm-1": 101, "speed_km_per_s": 8.8, "lifetime_ps": 6.8, "percent_of_heat": 1.5}, {"branch": 3, "at": "q = (1/9, 0, 1/13)", "equivalent_wavevectors": 4, "frequency_cm-1": 82, "speed_km_per_s": 8.1, "lifetime_ps": 13, "percent_of_heat": 1.4}, {"branch": 3, "at": "q = (1/9, 1/9, 0)", "equivalent_wavevectors": 4, "frequency_cm-1": 93, "speed_km_per_s": 9.9, "lifetime_ps": 8.2, "percent_of_heat": 1.3}, {"branch": 3, "at": "q = (0, 1/9, 0)", "equivalent_wavevectors": 2, "frequency_cm-1": 47, "speed_km_per_s": 8.0, "lifetime_ps": 26, "percent_of_heat": 1.3}], "heat_capacity_weighted_anharmonic_linewidth_percent_of_frequency": 2.1, "cubic_forces_at_classical_thermal_displacements_percent_of_harmonic": 21, "four_phonon_percent_of_heat_carrying_phonons_scattering": 13, "tunnelling_percent_of_conductivity": 3}, "structure": {"cell": {"a": 5.264, "b": 6.401, "c": 3.718}, "sites": [["Mg", "4g", 0.3917, 0.2089, 0], ["C", "2a", 0, 0, 0], ["C", "4g", 0.207, 0.8827, 0]], "relaxed_in": "r²SCAN", "starting_structure": "a calculated one from the Materials Project"}, "ground_state": {"method": "r²SCAN", "program": "dft", "energy_above_hull_meV_per_atom": 59, "magnetic_order": "none"}, "notes_on_the_results": {"notes": ["The conductivity would be 20% higher without four-phonon scattering, and 2% lower in the relaxation-time approximation.", "Our own correction for the longest sound waves, which phono3py's mesh samples poorly, gives 9% of the conductivity.", "A separate calculation of its harmonic spectrum, by frozen waves, found no imaginary mode at its own wavevectors."]}, "run_times": {"this_property": ["Drawing of randomly displaced supercells: 1 s on 4 vCPUs (AMD EPYC).", "r²SCAN single point, 70 runs: from 9 s (30 atoms, 18 k-points) to 19 s (50 atoms, 2×2×2 k-mesh) on 4 vCPUs (AMD EPYC), summing to 16 min.", "r²SCAN single point, 62 runs: from 6 s (40 atoms, 15 k-points) to 13 s (50 atoms, 3×3×3 k-mesh) on 16 vCPUs (AMD EPYC), summing to 8.8 min.", "r²SCAN DFPT permittivity and Born charges with their ground state (10 atoms, 120 k-points, further k-points of its own for the field's response): 8 s on 16 vCPUs (AMD EPYC).", "phono3py and FourPhonon, phonon Boltzmann transport with three-phonon scattering and randomly sampled four-phonon processes, after a fit of force constants to given forces (10 atoms, 1,053 three-phonon q-points): 6.2 min on 16 vCPUs (AMD EPYC).", "Together these used 5.1 vCPU-hours."]}}